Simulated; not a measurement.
{"formula": "Ba3Sb2S7", "space_group": "C2/c", "property": "point defect", "of": {"defect": "interstitial H"}, "method": {"name": "HSE06 supercell at one k-point, with the atoms held where r²SCAN+rVV10 left them after a search in PBEsol, and corrected for its size", "program": "VASP 6.6.1, with our DFT code for the band gap and the permittivities, and pydefect 0.10.1 for the correction"}, "notes": ["Charges from +1 to −1 were calculated, in a supercell of 48 atoms whose images lie 11.0 Å apart. There, at one mean-value k-point, away from Γ, VASP relaxed eleven defect structures with PBEsol, and then, with r²SCAN+rVV10, the best at each charge that the defect held. A relaxation stops, often at its first step in the second functional, once it is predicted to gain under 4 meV more in the first or 8 meV in the second, and that gain is counted. One that runs out of steps may have up to 50 meV left. The size correction (after Kumagai and Oba) uses a static permittivity of 10.5 to 12.3 by axis.", "Only its likeliest places were calculated, so a lower one may have been missed. Only the nearest neighbours are listed, so longer bonds may be left out.", "The remaining notes are on the crystal's structure and ground state.", "The gap in r²SCAN+rVV10 is typically 20 to 30% too narrow, by our tests."], "caution": "Some of these results are doubtful; see the notes after them.", "values": {"host_band_gap_eV": 2.78, "stable_charges": [1, -1], "transition_levels": [{"charges": "+1/-1", "above_valence_band_eV": 1.36, "below_conduction_band_eV": 1.43}]}, "structure": {"cell": {"a": 18.337, "b": 12.249, "c": 13.159, "beta": 110.14}, "sites": [["Ba", "8f", 0.0982, 0.0038, 0.1727], ["Ba", "8f", 0.1061, 0.4988, 0.1766], ["Ba", "8f", 0.131, 0.2551, 0.4428], ["Sb", "8f", 0.0836, 0.2769, 0.9079], ["Sb", "8f", 0.2304, 0.0283, 0.9897], ["S", "8f", 0.0523, 0.251, 0.6278], ["S", "8f", 0.0542, 0.2539, 0.1804], ["S", "8f", 0.0791, 0.4796, 0.9122], ["S", "8f", 0.0856, 0.0083, 0.9153], ["S", "8f", 0.1418, 0.2517, 0.1137], ["S", "8f", 0.2458, 0.1013, 0.6349], ["S", "8f", 0.2476, 0.1033, 0.362]], "relaxed_in": "r²SCAN+rVV10", "starting_structure": "a calculated one from the Materials Project"}, "ground_state": {"method": "r²SCAN+rVV10", "program": "our DFT code", "energy_above_hull_meV_per_atom": 0, "magnetic_order": "none"}, "notes_on_the_results": {"notes": ["VASP then ran HSE06 on five of the defect's structures and on the perfect cell, with the atoms held. Those are the states that were stable in r²SCAN or might become so, and the hybrid hasn't tested any other charge. The valence-band top is the perfect cell's highest level, moved by r²SCAN's step from its k-point to the true top, and the gap of 2.8 eV is HSE06's by our DFT code. These values leave out spin–orbit coupling, which hardly changes the ground state's gap.", "As the Fermi level rises through the gap, the defect's charge goes from +1 to −1. (+1/−1) lies 1.36 eV above the valence-band top and 1.43 eV below the conduction-band bottom. It takes more than one electron at once (negative U), and there the charge 0 lies 0.63 eV higher.", "Counting from the valence-band top, the study from r²SCAN+rVV10's energies, in the same gap, has (+1/−1) at 1.23 eV.", "At a charge of +1, it has 1 S at 1.38 Å. At a charge of −1, it has 1 S at 1.37 Å.", "At a charge of −1, HSE06 leaves a force of 0.7 eV/Å, net of any in the perfect cell, on an atom, so that state might gain up to some tenths of an eV by relaxing.", "In r²SCAN+rVV10 the lowest state at a charge of −1 came from the proton's own structure, and lies 0.96 eV below the best from the other starting structures. From +1 to that state the H stays bonded to S, and one S–S bond lengthens from 2.07 to 3.04 Å.", "HSE06 often makes so wide a gap too narrow, by a few tenths of an eV or, in the widest, by over 2 eV, so levels may lie further from one edge or both than is given, and one just inside the true gap may be missed."], "on_the_method": {"known_error": "This sort of defect wasn't checked systematically, but donors' levels deeper than 0.1 eV were 0.3 eV from measured ones on average, and anion vacancies' 0.5 eV."}}, "run_times": {"this_property": ["Our DFT code, r²SCAN single point, 2 runs (48 atoms): 11 s (9 k-points) and 28 s (30 k-points) on 16 vCPUs (AMD EPYC).", "Our DFT code, r²SCAN single point with band energies, 3 runs (48 atoms, 9 k-points): from 45 s (bands at 37 k-points) to 59 s (bands at 34 k-points) on 16 vCPUs (AMD EPYC), summing to 2.5 min.", "Our DFT code, HSE06 single point with band energies (48 atoms, 4 k-points, bands at 3 k-points): 7.3 min on 32 vCPUs (AMD EPYC).", "Our DFT code, r²SCAN single point with band energies (48 atoms, 18 k-points, bands at 4 k-points): 16 s on 16 vCPUs (AMD EPYC).", "Our DFT code, r²SCAN DFPT Γ-point phonons, permittivity and Born charges with their ground state (48 atoms, 16 k-points, further k-points of its own for the field's response): 5.2 min on 16 vCPUs (AMD EPYC).", "pydefect, finite-size charge corrections, 42 runs: 2 to 4 s each on 4 vCPUs (AMD EPYC), summing to 1.7 min.", "Its runs, timed or not, include those on the perfect crystal, and the semilocal search for the defect's structures."]}}